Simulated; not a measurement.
{"formula": "SmAlO3", "space_group": "Pnma", "property": "refractive index and optical absorption", "method": {"name": "r²SCAN by independent particles, moved to HSE06's gap, without excitons, local fields, phonons or spin–orbit coupling", "program": "our DFT code"}, "notes": ["The 4f electrons of Sm are held in the core, so every transition from or to them is missing, and the real crystal can absorb light below these onsets.", "The onsets share the error of HSE06's gap. In our tests on 19 crystals other than halides to which it gave over 6 eV, HSE06 missed the measured gap, mostly an edge of absorption, by 0.65 eV on average, and was usually too narrow.", "The remaining notes are on the crystal's structure and ground state.", "Sm is calculated as trivalent, with its 4f electrons held in the core, so their moment and levels are left out. Its PAW file is pslibrary's, regenerated with an added f projector that was set by agreement with VASP.", "Sm's empty 4f level may really lie below the conduction band, and narrow the gap.", "The gap in r²SCAN is usually too narrow, unless a real 4f level lies inside it."], "values": {"refractive_index_at_long_wavelengths": 1.96, "electronic_permittivity": 3.83, "refractive_index_at_589_nm": 1.98, "refractive_index_at_589_nm_by_polarisation": {"along a": 1.98, "along b": 1.96, "along c": 2.0}, "birefringence_at_long_wavelengths": 0.033, "birefringence_at_589_nm": 0.035, "abbe_number": 55, "onset_of_direct_absorption_at_1_per_μm_eV": 6.66, "onset_above_band_gap_eV": 0.47, "onset_of_direct_absorption_at_10_per_μm_eV": 7.29, "direct_absorption_at_589_nm_per_μm": 0, "efficiency_of_an_ideal_solar_cell_0.5_μm_thick_by_direct_absorption_percent": 0.0}, "structure": {"cell": {"a": 5.291, "b": 7.47, "c": 5.283}, "sites": [["Sm", "4c", 0.0292, 0.25, 0.4927], ["Al", "4a", 0, 0, 0], ["O", "4c", 0.4896, 0.25, 0.568], ["O", "8d", 0.2229, 0.5364, 0.7237]], "relaxed_in": "r²SCAN", "starting_structure": "a measured one from the Crystallography Open Database"}, "ground_state": {"method": "r²SCAN", "program": "our DFT code", "energy_above_hull_meV_per_atom": 0, "magnetic_order_without_4f_moments": "none"}, "notes_on_the_results": {"notes": ["Every transition is moved up by 1.02 eV, which makes the least direct gap 6.21 eV, as in HSE06. That is also its band gap, to within 0.02 eV.", "The transition across r²SCAN's least direct gap, at Γ, is weak: its Kane energy 2|p|²/m is 0.02 eV, as a mean over polarisations (0.05 along a, 0.00 along b and 0.00 along c). The first transition at that point whose mean Kane energy is 1 eV or more lies 1.05 eV higher.", "Direct absorption that is under 1 per μm, but can still matter in a thick piece, begins at the least direct gap of 6.21 eV.", "Some polarisation reaches 1 per μm at 6.61 eV, and at 7.00 eV all of them do, a spread of 0.39 eV. By axis, it is first reached at 6.67 eV along a, 7.00 eV along b and 6.61 eV along c.", "Up to 13 eV, the mean ε₂, smoothed, has a peak of 6.9 at 9.3 eV."], "on_the_method": {"known_error": "We have no test with 4f electrons held in the core, and in our tests on 54 other crystals with direct gaps over 1.2 eV, it missed the refractive index measured below the gap by 3% on average."}}, "run_times": {"this_property": ["Our DFT code, HSE06 single point with band energies (20 atoms, 24 k-points, bands at 5 k-points): 56 s on 16 vCPUs (AMD EPYC).", "Our DFT code, r²SCAN single point with independent-particle optics, 2 runs (20 atoms, 90 k-points): 11 s (1 k-point for the optics, 54 empty bands) and 3.0 min (71 empty bands) on 4 vCPUs (AMD EPYC).", "Together these used 28 vCPU-minutes."]}}